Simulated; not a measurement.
{"formula": "MgTi5Ir6", "space_group": "Immm", "property": "plasma frequency and Fermi velocity", "method": {"name": "r²SCAN", "program": "The DFT code and BoltzTraP2 26.3.1", "known_error": "In our tests on 28 metals, its plasma frequencies missed the measured ones by 13% in the median and were mostly too high, most of all in the magnets Fe and FeSn, at 1.7 and 2.6 times the measured."}, "notes": ["BoltzTraP2 interpolated the bands from 520 irreducible k-points. The sums over the Fermi surface are at 300 K, without spin–orbit coupling. The plasma frequency is Drude's, unscreened. All electrons are taken to have one mean free path λ, which isn't calculated. Correlations that make electrons heavier are left out."], "values": {"plasma_frequency_eV": 4.32, "rms_fermi_velocity_1e5_m_per_s": 3.72, "resistivity_times_mean_free_path_1e-16_ohm_m2": 10.9, "lowest_plasma_frequency_eV": 2.93, "highest_plasma_frequency_eV": 6.15, "resistivity_times_mean_free_path_along_best_axis_1e-16_ohm_m2": 5.29, "resistivity_times_mean_free_path_along_worst_axis_1e-16_ohm_m2": 25.4}, "structure": {"cell": {"a": 4.189, "b": 6.823, "c": 12.502}, "sites": [["Mg", "2a", 0, 0, 0], ["Ti", "2d", 0.5, 0, 0.5], ["Ti", "4i", 0, 0, 0.3273], ["Ti", "4j", 0.5, 0, 0.1585], ["Ir", "4h", 0, 0.2339, 0.5], ["Ir", "8l", 0, 0.26, 0.1691]], "relaxed_in": "r²SCAN", "starting_structure": "a calculated one from the Alexandria database"}, "ground_state": {"method": "r²SCAN", "program": "dft", "energy_above_hull_meV_per_atom": 31, "magnetic_order": "none"}, "notes_on_the_results": {"notes": ["The plasma frequency is 6.15 eV along b, 3.11 along a and 2.93 along c, with a root mean square of 4.32. On their own k-mesh, these sums have 0.77 states per eV and atom at the Fermi level.", "The resistivity times λ is 5.29 × 10⁻¹⁶ Ω m² along b, 21.8 along a and 25.4 along c, with a harmonic mean of 10.9."]}, "run_times": {"this_property": ["r²SCAN single point with band energies, 5 runs (12 atoms, 240 k-points): from 8 s (bands at 77 k-points) to 17 s (bands at 320 k-points) on 16 vCPUs (AMD EPYC), summing to 64 s.", "BoltzTraP2, band interpolation and Boltzmann transport, 3 runs (12 atoms, 9 bands): from 7 s (77 irreducible k-points) to 8 s (520 irreducible k-points) on 4 vCPUs (Intel Xeon), summing to 22 s.", "Together these used 19 vCPU-minutes."]}}